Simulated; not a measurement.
{"formula": "Ta3N5", "space_group": "Cmcm", "property": "an insulator's quasiparticle gap, as photoemission measures it", "method": {"name": "G₀W₀, starting from the crystal as relaxed in r²SCAN", "program": "dft", "settings": {"start": "HSE06"}, "as_run": ["G₀W₀ from HSE06, by the DFT code, on the structure that r²SCAN relaxed in the DFT code, with the screening's full dependence on frequency and without spin–orbit coupling or phonons."], "by_quantity": ["band gap, least direct gap: G₀W₀ from HSE06"], "in_general": "One step of many-body perturbation theory corrects a starting functional's band edges for screened exchange and correlation. Excitons, phonons and spin–orbit coupling, which usually lower absorption edges, are left out. Started from r²SCAN it averaged 0.1 eV above 24 simple solids' measured gaps, and started from HSE06 0.3, scattering by 0.2. From r²SCAN, shallow filled d levels left gaps too narrow, by 1.4 eV in CuCl and 0.5 in ZnO, probably partly because our basis is incomplete. The DFT code calculates the quasiparticle levels. Our own scripts extrapolate them in plane waves and k-points, interpolate the corrections onto the crystal's denser bands, and for heavy atoms may estimate spin–orbit coupling from its effect in r²SCAN."}, "notes": ["G₀W₀ from HSE06, by the DFT code, on the structure that r²SCAN relaxed in the DFT code, with the screening's full dependence on frequency and without spin–orbit coupling or phonons."], "caution": "Some of these results are doubtful; see the notes after them.", "structure": {"cell": {"a": 3.873, "b": 10.261, "c": 10.296}, "sites": [["Ta", "4c", 0, 0.1968, 0.25], ["Ta", "8f", 0, 0.1333, 0.56], ["N", "4c", 0, 0.763, 0.25], ["N", "8f", 0, 0.047, 0.1188], ["N", "8f", 0, 0.3079, 0.0741]], "relaxed_in": "r²SCAN", "starting_structure": "a measured one from the Crystallography Open Database"}, "values": {"band_gap_by_G₀W₀_from_HSE06_in_eV": 2.4, "least_direct_gap_by_G₀W₀_from_HSE06_in_eV": 2.66, "excess_of_the_least_direct_gap_over_the_band_gap_by_G₀W₀_from_HSE06_in_eV": 0.25}, "notes_on_the_results": {"notes": ["Band gap by G₀W₀: 2.40 eV, indirect, from a point near k = (0.29, 0, 0) to the zone-boundary point k = (0, 1, 0). The least direct gap is 2.66 eV, at a point near k = (0, 0.5, 0). Here k is in the reciprocal axes of the conventional cell.", "In HSE06, G₀W₀'s two edge states lie 2.26 eV apart. With bare exact exchange in place of HSE06's exchange and correlation they would lie 9.3 eV apart, so screening takes back 6.9 eV. The quasiparticles' weights Z are 0.78 at the top and 0.81 at the bottom.", "Convergence: 24 k-points, with the screening and the empty bands cut off at 100 eV, give an unconverged 2.07 eV. Extrapolating the mesh, from 12 and 24 points, changes that by +0.01 eV. Extrapolating the basis, by runs with harder PAW files and cutoffs of up to 260 eV on a coarser mesh, from r²SCAN, and by a remainder that is fitted to higher cutoffs in small cells, changes it by +0.33 eV. An edge lies between the mesh's points, where the correction is interpolated. The numerical error is about ±0.07 eV, mostly from the basis.", "Spin–orbit coupling changes r²SCAN's gap by under 0.02 eV."], "on_the_method": {"caveats": ["An edge lies between the mesh's points, where the correction is interpolated. The numerical error is about ±0.07 eV, mostly from the basis."], "uncertainty_of_the_calculation": {"band gap": "0.07 eV"}}}, "run_times": {"this_calculation": ["G₀W₀@HSE06 quasiparticle energies with their ground state (16 atoms, 12 k-points, 528 bands, 100 eV screening cutoff): 7.5 min on 4 vCPUs (AMD EPYC).", "G₀W₀@HSE06 quasiparticle energies with their ground state (16 atoms, 24 k-points, 528 bands, 100 eV screening cutoff): 4.3 min on 16 vCPUs (AMD EPYC).", "G₀W₀@r²SCAN quasiparticle energies with their ground state, 3 runs (16 atoms, 4 k-points): from 34 s (528 bands, 100 eV screening cutoff) to 5.3 min (1,090 bands, 165 eV screening cutoff) on 4 vCPUs (AMD EPYC), summing to 7.9 min.", "G₀W₀@r²SCAN quasiparticle energies with their ground state (16 atoms, 4 k-points, 2,053 bands, 260 eV screening cutoff): 11 min on 16 vCPUs (Intel Xeon).", "r²SCAN single point with band energies, 2 runs (16 atoms, 48 k-points): 6 s (bands at 2 k-points) and 10 s (bands at 9 k-points) on 4 vCPUs (AMD EPYC).", "r²SCAN+SOC single point with band energies (16 atoms, 48 k-points, with a search for the band edges over many further k-points): 3.1 min on 16 vCPUs (Intel Xeon).", "Together these used 5.8 vCPU-hours."]}}